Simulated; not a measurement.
{"formula": "Sc2ZrGa9", "space_group": "P4/mmm", "property": "optical response and colour of a metal", "method": {"name": "r²SCAN", "program": "dft", "known_error": "In our tests on 21 metals, its reflectance near 633 nm missed the measured one by 4 percentage points in the median, but by 19 to 28 in copper, TiN and AuAl₂, and in an earlier test by 38 in VN."}, "notes": ["The spectrum is that of independent particles, without local fields or spin–orbit coupling. The free electrons' damping isn't calculated, but taken as 0.1 eV. The transitions between bands are smeared by 0.1 eV, and their lifetimes, which would smooth peaks and dips, are left out.", "A reflectance is a flat surface's at normal incidence, and the colour is that of its mirror reflection in daylight. They and ε are means over polarisations. The film is free-standing and has that mean ε, and the sunlight is AM1.5G. The sphere is far smaller than the wavelength, and a value for a range is a mean over photon energy. The dip is the lowest clear local minimum from 390 to 750 nm, and its place is only rough.", "The lowest plasmon is taken as the first energy at which ε₁ rises through zero with an ε₂ under 2, or under 5 if that zero is sharp. The strongest peak of energy loss can lie far higher. Over 8 eV ε₁ often grazes zero, so the plasmon can be many eV wide, and another zero could have counted. Its energy hasn't been tested against measurement."], "structure": {"cell": {"a": 4.082, "c": 12.2}, "sites": [["Sc", "2g", 0, 0, 0.333], ["Zr", "1a", 0, 0, 0], ["Ga", "1c", 0.5, 0.5, 0], ["Ga", "2e", 0, 0.5, 0.5], ["Ga", "2h", 0.5, 0.5, 0.3337], ["Ga", "4i", 0, 0.5, 0.1693]], "relaxed_in": "r²SCAN", "starting_structure": "a calculated one from the Alexandria database"}, "values": {"unscreened_plasma_energy_of_free_electrons_eV": 6.32, "least_unscreened_plasma_energy_over_polarisations_eV": 6.26, "polarisation_of_plasmon_and_onset": "none, as they are those of the mean ε", "lowest_plasmon_eV": 14.8, "interband_onset_eV": null, "reflectance_percent": {"450 nm": 67, "550 nm": 64, "633 nm": 63, "650 nm": 62}, "permittivity_at_633_nm": {"ε1": -3.3, "ε2": 32}, "dip_in_reflectance": {"wavelength_nm": 740, "reflectance_percent": 60}, "interband_ε2": {"0.5 eV": 73, "0.75 eV": 29, "1 eV": 21, "1.25 eV": 22, "1.5 eV": 28, "2 eV": 31, "3 eV": 16, "5 eV": 11}, "plasmonic_quality_−ε1/ε2_at_633_nm": 0.1, "colour_CIELAB": {"L*": 84, "a*": -1, "b*": -2, "C*": 2}, "sunlight_absorbed_by_an_opaque_piece_percent": 32, "daylight_through_a_10_nm_film_percent": 13, "width_of_hyperbolic_range_eV": 0.0, "absorption_of_a_small_sphere_in_water_um2_per_um3": {"400 to 700 nm": 10, "700 to 1350 nm": 4.6}, "mean_interband_ε2_from_800_to_2500_nm": 29}, "ground_state": {"method": "r²SCAN", "program": "dft", "energy_above_hull_meV_per_atom": 9, "magnetic_order": "none"}, "notes_on_the_results": {"notes": ["The free electrons' plasma energy is 6.32 eV (6.4 across c and 6.3 along c). With the transitions between bands, the lowest plasmon lies at 14.80 eV, where the mean ε₁ rises through zero and ε₂, with the free electrons' part, is 0.13.", "Up to 8 eV, the mean ε₂ of the transitions between bands has a local peak of 32 at 1.9 eV. It is already over 1 at 0.3 eV, the lowest energy that is looked at, so no onset is given. A clear window, in which it stays under 1 just above the plasmon, is looked for only where the plasmon lies under 5 eV.", "The absorption of a small sphere of it in water has no strong, clear peak between 0.5 and 5 eV, but rises to 45 μm² per μm³ by 5 eV. The sphere's plasmon needs ε₁ near −3.5 and a small ε₂."]}, "run_times": {"this_property": ["r²SCAN single point with independent-particle optics (12 atoms, 288 k-points, 154 bands, k·p interpolation between the k-points): 2.6 min on 4 vCPUs (AMD EPYC)."]}}